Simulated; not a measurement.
{"material": "ZnO/Mg₀.₂₅Zn₀.₇₅O on ZnO(10−10)", "family": "junctions of wurtzite nitrides and oxides", "design": {"substrate": "ZnO", "face": "10-10", "first": "ZnO", "second": "Mg0.25Zn0.75O"}, "junction": "ZnO/Mg₀.₂₅Zn₀.₇₅O on ZnO(10−10)", "substrate": "ZnO", "face": "10-10", "method": "VASP. Each layer is strained to the substrate's lattice and relaxed in r²SCAN+rVV10. Its band edges are HSE06's, plus the shift that spin–orbit coupling gives the valence edge in r²SCAN. A superlattice of the two, relaxed in r²SCAN, lines them up. An alloy's conduction edge is the centre of its lowest unfolded valley.", "check_against_measurements": {"summary": "Against ten measured wurtzite junctions, all with GaN or ZnO as one side, changes in the barrier for holes were worse than predicting none. That comes from ScAlN on GaN, which missed a second-hand value (Jin et al., 2020, as quoted by Lonergan et al., 2026) by 0.79 eV. Our DFT code gives the same barrier within 0.01, and the cause is unchecked. Scandium was left out of these rules after that was seen. The other nine missed by 0.07 on average, where their measured barriers average only 0.11 and none is over 0.25, so they miss the bar too. Of four barriers for electrons, two came out at about half the measured value, and one at over twice it. Larger barriers are unchecked, and the gaps weren't scored.", "properties": {"barrier for electrons": {"bar": "missed, with only four measured junctions against the six needed, which were 0.18 eV off on barriers that average 0.33", "least_change_taken_as_resolved": "0.35 eV"}, "barrier for holes": {"bar": "missed, with an error in a change of 0.25 eV, or 0.09 without one junction with scandium, where predicting no change has 0.17 and the bar is half of that", "least_change_taken_as_resolved": "0.35 eV"}}, "failed": {"barrier for holes, counting one junction with scandium, which was then left out of the family": "an error in a change of 0.25 eV, against a bar of 0.09 and 0.17 for predicting no change"}}, "limits": "The atoms are at rest and the interfaces abrupt. Each layer is taken as coherent and uniform, whether or not it could be grown so. This method's gaps are mostly too small, by up to about 0.3 eV in cubic III–V compounds, 0.5 in cubic II–VI ones and 0.9 in ZnO, so it can close a narrow gap that is really open. An alloy's small cell can split its top valence bands without any strain, which lifts its valence edge. The small cell also mixes the valleys, so the conduction edge can lie 0.3 eV above the cell's lowest level, and is then uncertain by about 0.1.", "definition": "A barrier is the step in energy that a carrier meets in passing from the first layer into the second, as the mean of the superlattice's two interfaces. For electrons it is the second layer's conduction edge less the first's, and for holes the first layer's valence edge less the second's.", "barriers_eV": {"HSE06": {"electrons": 0.312, "holes": 0.233}, "HSE06 with spin–orbit coupling": {"electrons": 0.312, "holes": 0.236}}, "alignment_as_calculated": "of type I, with both carriers in the first layer, though its smaller barrier is near enough to zero for the method's error to change the type", "first_layer": {"material": "ZnO", "cell": "four atoms", "unstrained_a_by_Vegards_law_A": 3.228, "mean_strain_in_plane_percent": 0.0, "strain_along_growth_axis_percent": 0.02, "mean_tensile_stress_in_plane_GPa": 0.0, "mean_bond_lengths_A": {"Zn–O": 1.97}, "band_gap_eV": {"HSE06": 2.49, "HSE06 with spin–orbit coupling": 2.471}, "HSE06_valleys_above_conduction_edge_eV": {"Γ": [-0.0], "U": [4.82, 4.82, 4.82], "M": [5.34, 5.34, 5.34], "K": [6.86]}, "r2SCAN_splitting_of_top_two_valence_bands_eV": 0.036, "structure_before_relaxing": {"cell_A": [[5.214, 0.0, 0.0], [0.0, 3.228, 0.0], [0.0, -1.614, 2.796]], "symbols": ["Zn", "O", "Zn", "O"], "positions_A": [[1.304, 0.0, 1.864], [3.259, 0.0, 1.864], [3.91, 1.614, 0.932], [0.652, 1.614, 0.932]]}, "structure_after_relaxing": {"cell_A": [[5.214, 0.0, 0.0], [0.0, 3.228, 0.0], [0.0, -1.614, 2.796]], "symbols": ["Zn", "O", "Zn", "O"], "positions_A": [[1.293, 0.0, 1.864], [3.269, -0.0, 1.864], [3.9, 1.614, 0.932], [0.662, 1.614, 0.932]]}}, "second_layer": {"material": "Mg0.25Zn0.75O", "cell": "one special quasirandom structure of 32 atoms", "unstrained_a_by_Vegards_law_A": 3.23, "mean_strain_in_plane_percent": 0.01, "strain_along_growth_axis_percent": 0.08, "mean_tensile_stress_in_plane_GPa": 0.5, "mean_bond_lengths_A": {"Mg–O": 1.96, "Zn–O": 1.974}, "band_gap_eV": {"HSE06": 3.035, "HSE06 with spin–orbit coupling": 3.019}, "HSE06_valleys_above_conduction_edge_eV": {"Γ": [0.0], "U": [4.53, 4.56, 4.56], "M": [5.14, 5.17, 5.16], "K": [6.21]}, "r2SCAN_splitting_of_top_two_valence_bands_by_strain_and_the_cells_low_symmetry_eV": 0.034, "structure_before_relaxing": {"cell_A": [[10.428, 0.0, 0.0], [0.0, 6.456, 0.0], [0.0, -3.228, 5.594]], "symbols": ["Mg", "O", "Zn", "O", "Zn", "O", "Mg", "O", "Zn", "O", "Zn", "O", "Zn", "O", "Zn", "O", "Zn", "O", "Zn", "O", "Zn", "O", "Zn", "O", "Mg", "O", "Zn", "O", "Mg", "O", "Zn", "O"], "positions_A": [[1.304, 0.0, 1.865], [3.259, 0.0, 1.865], [3.91, 1.614, 0.932], [0.652, 1.614, 0.932], [1.304, -1.614, 4.662], [3.259, -1.614, 4.662], [3.91, 0.0, 3.73], [0.652, 0.0, 3.73], [1.304, 3.228, 1.865], [3.259, 3.228, 1.865], [3.91, 4.842, 0.932], [0.652, 4.842, 0.932], [1.304, 1.614, 4.662], [3.259, 1.614, 4.662], [3.91, 3.228, 3.73], [0.652, 3.228, 3.73], [6.518, 0.0, 1.865], [8.473, 0.0, 1.865], [9.124, 1.614, 0.932], [5.866, 1.614, 0.932], [6.518, -1.614, 4.662], [8.473, -1.614, 4.662], [9.124, 0.0, 3.73], [5.866, 0.0, 3.73], [6.518, 3.228, 1.865], [8.473, 3.228, 1.865], [9.124, 4.842, 0.932], [5.866, 4.842, 0.932], [6.518, 1.614, 4.662], [8.473, 1.614, 4.662], [9.124, 3.228, 3.73], [5.866, 3.228, 3.73]]}, "structure_after_relaxing": {"cell_A": [[10.428, 0.0, 0.0], [0.0, 6.456, 0.0], [0.0, -3.228, 5.599]], "symbols": ["Mg", "O", "Zn", "O", "Zn", "O", "Mg", "O", "Zn", "O", "Zn", "O", "Zn", "O", "Zn", "O", "Zn", "O", "Zn", "O", "Zn", "O", "Zn", "O", "Mg", "O", "Zn", "O", "Mg", "O", "Zn", "O"], "positions_A": [[1.276, 0.001, 1.864], [3.244, -0.001, 1.886], [3.903, 1.589, 0.934], [0.663, 1.61, 0.938], [1.29, -1.61, 4.674], [3.271, -1.607, 4.668], [3.9, -0.008, 3.731], [0.676, 0.004, 3.727], [1.302, 3.228, 1.854], [3.287, 3.226, 1.867], [3.904, 4.864, 0.941], [0.666, 4.848, 0.936], [1.3, 1.614, 4.675], [3.285, 1.602, 4.667], [3.898, 3.231, 3.748], [0.671, 3.228, 3.727], [6.511, -0.012, 1.87], [8.499, 0.001, 1.866], [9.113, 1.628, 0.927], [5.885, 1.612, 0.934], [6.5, -1.62, 4.654], [8.485, -1.612, 4.658], [9.123, 0.012, 3.742], [5.866, 0.009, 3.736], [6.484, 3.23, 1.867], [8.456, 3.231, 1.863], [9.118, 4.831, 0.922], [5.885, 4.835, 0.927], [6.493, 1.618, 4.667], [8.464, 1.621, 4.662], [9.121, 3.226, 3.719], [5.881, 3.218, 3.725]]}}, "superlattice_before_relaxing": {"cell_A": [[10.428, 0.0, 0.0], [0.0, 6.456, 0.0], [0.0, 0.0, 22.381]], "symbols": ["Zn", "O", "Zn", "O", "Zn", "O", "Zn", "O", "Zn", "O", "Zn", "O", "Zn", "O", "Zn", "O", "Zn", "O", "Zn", "O", "Zn", "O", "Zn", "O", "Zn", "O", "Zn", "O", "Zn", "O", "Zn", "O", "Zn", "O", "Zn", "O", "Zn", "O", "Zn", "O", "Zn", "O", "Zn", "O", "Zn", "O", "Zn", "O", "Zn", "O", "Zn", "O", "Zn", "O", "Zn", "O", "Zn", "O", "Zn", "O", "Zn", "O", "Zn", "O", "Mg", "O", "Zn", "O", "Zn", "O", "Mg", "O", "Zn", "O", "Zn", "O", "Zn", "O", "Zn", "O", "Zn", "O", "Zn", "O", "Zn", "O", "Zn", "O", "Mg", "O", "Zn", "O", "Mg", "O", "Zn", "O", "Mg", "O", "Zn", "O", "Zn", "O", "Mg", "O", "Zn", "O", "Zn", "O", "Zn", "O", "Zn", "O", "Zn", "O", "Zn", "O", "Zn", "O", "Zn", "O", "Mg", "O", "Zn", "O", "Mg", "O", "Zn", "O"], "positions_A": [[1.293, 0.0, 1.864], [3.269, -0.0, 1.864], [3.9, 1.614, 0.932], [0.662, 1.614, 0.932], [1.293, 4.842, 4.66], [3.269, 4.842, 4.66], [3.9, 6.456, 3.728], [0.662, 0.0, 3.728], [1.293, 3.228, 7.456], [3.269, 3.228, 7.456], [3.9, 4.842, 6.524], [0.662, 4.842, 6.524], [1.293, 1.614, 10.252], [3.269, 1.614, 10.252], [3.9, 3.228, 9.32], [0.662, 3.228, 9.32], [1.293, 3.228, 1.864], [3.269, 3.228, 1.864], [3.9, 4.842, 0.932], [0.662, 4.842, 0.932], [1.293, 1.614, 4.66], [3.269, 1.614, 4.66], [3.9, 3.228, 3.728], [0.662, 3.228, 3.728], [1.293, 0.0, 7.456], [3.269, -0.0, 7.456], [3.9, 1.614, 6.524], [0.662, 1.614, 6.524], [1.293, 4.842, 10.252], [3.269, 4.842, 10.252], [3.9, 6.456, 9.32], [0.662, -0.0, 9.32], [6.507, 0.0, 1.864], [8.483, -0.0, 1.864], [9.114, 1.614, 0.932], [5.876, 1.614, 0.932], [6.507, 4.842, 4.66], [8.483, 4.842, 4.66], [9.114, 6.456, 3.728], [5.876, 0.0, 3.728], [6.507, 3.228, 7.456], [8.483, 3.228, 7.456], [9.114, 4.842, 6.524], [5.876, 4.842, 6.524], [6.507, 1.614, 10.252], [8.483, 1.614, 10.252], [9.114, 3.228, 9.32], [5.876, 3.228, 9.32], [6.507, 3.228, 1.864], [8.483, 3.228, 1.864], [9.114, 4.842, 0.932], [5.876, 4.842, 0.932], [6.507, 1.614, 4.66], [8.483, 1.614, 4.66], [9.114, 3.228, 3.728], [5.876, 3.228, 3.728], [6.507, 0.0, 7.456], [8.483, -0.0, 7.456], [9.114, 1.614, 6.524], [5.876, 1.614, 6.524], [6.507, 4.842, 10.252], [8.483, 4.842, 10.252], [9.114, 6.456, 9.32], [5.876, -0.0, 9.32], [1.276, 0.001, 13.048], [3.244, 6.455, 13.07], [3.903, 1.589, 12.118], [0.663, 1.61, 12.121], [1.29, 4.846, 15.858], [3.271, 4.849, 15.852], [3.9, 6.448, 14.915], [0.676, 0.004, 14.911], [1.302, 3.228, 13.038], [3.287, 3.226, 13.051], [3.904, 4.864, 12.125], [0.666, 4.848, 12.12], [1.3, 1.614, 15.859], [3.285, 1.602, 15.851], [3.898, 3.231, 14.932], [0.671, 3.228, 14.911], [6.511, 6.444, 13.054], [8.499, 0.001, 13.05], [9.113, 1.628, 12.111], [5.885, 1.612, 12.118], [6.5, 4.836, 15.838], [8.485, 4.844, 15.842], [9.123, 0.012, 14.926], [5.866, 0.009, 14.92], [6.484, 3.23, 13.051], [8.456, 3.231, 13.046], [9.118, 4.831, 12.106], [5.885, 4.835, 12.111], [6.493, 1.618, 15.851], [8.464, 1.621, 15.846], [9.121, 3.226, 14.903], [5.881, 3.218, 14.909], [1.276, 3.229, 18.647], [3.244, 3.227, 18.669], [3.903, 4.817, 17.716], [0.663, 4.838, 17.72], [1.29, 1.618, 21.457], [3.271, 1.621, 21.451], [3.9, 3.22, 20.514], [0.676, 3.232, 20.51], [1.302, 0.0, 18.636], [3.287, 6.454, 18.65], [3.904, 1.636, 17.723], [0.666, 1.62, 17.719], [1.3, 4.842, 21.458], [3.285, 4.83, 21.45], [3.898, 0.003, 20.531], [0.671, 0.0, 20.51], [6.511, 3.216, 18.653], [8.499, 3.229, 18.649], [9.113, 4.856, 17.71], [5.885, 4.84, 17.717], [6.5, 1.608, 21.437], [8.485, 1.616, 21.441], [9.123, 3.24, 20.525], [5.866, 3.237, 20.519], [6.484, 0.002, 18.65], [8.456, 0.003, 18.645], [9.118, 1.603, 17.705], [5.885, 1.607, 17.71], [6.493, 4.846, 21.45], [8.464, 4.849, 21.445], [9.121, 6.454, 20.502], [5.881, 6.446, 20.508]]}, "superlattice_after_relaxing": {"cell_A": [[10.428, 0.0, 0.0], [0.0, 6.456, 0.0], [0.0, 0.0, 22.381]], "symbols": ["Zn", "O", "Zn", "O", "Zn", "O", "Zn", "O", "Zn", "O", "Zn", "O", "Zn", "O", "Zn", "O", "Zn", "O", "Zn", "O", "Zn", "O", "Zn", "O", "Zn", "O", "Zn", "O", "Zn", "O", "Zn", "O", "Zn", "O", "Zn", "O", "Zn", "O", "Zn", "O", "Zn", "O", "Zn", "O", "Zn", "O", "Zn", "O", "Zn", "O", "Zn", "O", "Zn", "O", "Zn", "O", "Zn", "O", "Zn", "O", "Zn", "O", "Zn", "O", "Mg", "O", "Zn", "O", "Zn", "O", "Mg", "O", "Zn", "O", "Zn", "O", "Zn", "O", "Zn", "O", "Zn", "O", "Zn", "O", "Zn", "O", "Zn", "O", "Mg", "O", "Zn", "O", "Mg", "O", "Zn", "O", "Mg", "O", "Zn", "O", "Zn", "O", "Mg", "O", "Zn", "O", "Zn", "O", "Zn", "O", "Zn", "O", "Zn", "O", "Zn", "O", "Zn", "O", "Zn", "O", "Mg", "O", "Zn", "O", "Mg", "O", "Zn", "O"], "positions_A": [[1.291, -0.003, 1.863], [3.267, -0.003, 1.861], [3.899, 1.606, 0.921], [0.658, 1.611, 0.927], [1.292, 4.839, 4.661], [3.268, 4.839, 4.658], [3.899, 6.453, 3.725], [0.66, -0.003, 3.727], [1.295, 3.227, 7.46], [3.271, 3.227, 7.46], [3.901, 4.84, 6.523], [0.662, 4.841, 6.527], [1.293, 1.62, 10.261], [3.27, 1.614, 10.259], [3.904, 3.228, 9.327], [0.661, 3.228, 9.323], [1.292, 3.225, 1.862], [3.268, 3.222, 1.858], [3.902, 4.841, 0.928], [0.663, 4.84, 0.925], [1.292, 1.612, 4.661], [3.268, 1.612, 4.658], [3.899, 3.225, 3.723], [0.661, 3.226, 3.726], [1.294, -0.001, 7.462], [3.269, -0.001, 7.456], [3.901, 1.614, 6.523], [0.662, 1.612, 6.527], [1.292, 4.837, 10.261], [3.27, 4.844, 10.256], [3.901, 6.457, 9.32], [0.665, 0.001, 9.328], [6.502, -0.007, 1.862], [8.481, -0.003, 1.856], [9.109, 1.612, 0.921], [5.878, 1.611, 0.921], [6.506, 4.839, 4.662], [8.482, 4.84, 4.656], [9.112, 6.454, 3.721], [5.875, -0.003, 3.728], [6.508, 3.226, 7.465], [8.484, 3.227, 7.456], [9.114, 4.841, 6.522], [5.877, 4.84, 6.529], [6.506, 1.61, 10.269], [8.484, 1.616, 10.258], [9.114, 3.229, 9.32], [5.881, 3.229, 9.332], [6.503, 3.227, 1.863], [8.482, 3.228, 1.855], [9.114, 4.842, 0.916], [5.88, 4.838, 0.918], [6.507, 1.611, 4.662], [8.483, 1.612, 4.656], [9.112, 3.226, 3.72], [5.875, 3.225, 3.728], [6.509, -0.001, 7.461], [8.485, -0.001, 7.458], [9.114, 1.613, 6.522], [5.877, 1.613, 6.528], [6.506, 4.85, 10.265], [8.485, 4.843, 10.259], [9.116, 6.458, 9.324], [5.876, 0.003, 9.324], [1.284, 0.003, 13.045], [3.246, 6.457, 13.071], [3.904, 1.596, 12.124], [0.667, 1.61, 12.127], [1.292, 4.849, 15.856], [3.274, 4.853, 15.846], [3.899, 6.45, 14.912], [0.679, 0.005, 14.904], [1.3, 3.23, 13.044], [3.284, 3.231, 13.051], [3.9, 4.864, 12.121], [0.668, 4.851, 12.128], [1.301, 1.613, 15.856], [3.286, 1.601, 15.843], [3.903, 3.233, 14.928], [0.669, 3.229, 14.917], [6.512, 6.457, 13.065], [8.496, 0.004, 13.056], [9.118, 1.632, 12.123], [5.883, 1.624, 12.136], [6.498, 4.843, 15.843], [8.483, 4.849, 15.847], [9.125, 0.014, 14.928], [5.862, 0.02, 14.929], [6.492, 3.239, 13.053], [8.456, 3.232, 13.059], [9.119, 4.832, 12.124], [5.879, 4.845, 12.13], [6.498, 1.626, 15.855], [8.462, 1.621, 15.851], [9.119, 3.228, 14.915], [5.887, 3.222, 14.909], [1.282, 3.229, 18.639], [3.244, 3.226, 18.661], [3.902, 4.819, 17.712], [0.664, 4.835, 17.719], [1.293, 1.612, 21.447], [3.273, 1.621, 21.437], [3.897, 3.217, 20.501], [0.679, 3.229, 20.499], [1.299, -0.0, 18.634], [3.283, 6.454, 18.645], [3.904, 1.634, 17.716], [0.667, 1.622, 17.718], [1.302, 4.842, 21.447], [3.285, 4.823, 21.437], [3.901, -0.001, 20.523], [0.666, -0.003, 20.505], [6.507, 3.218, 18.651], [8.494, 3.229, 18.647], [9.113, 4.857, 17.713], [5.883, 4.848, 17.722], [6.499, 1.612, 21.425], [8.482, 1.616, 21.436], [9.125, 3.238, 20.519], [5.858, 3.241, 20.515], [6.486, 0.006, 18.653], [8.453, 0.003, 18.646], [9.118, 1.604, 17.709], [5.886, 1.606, 17.709], [6.501, 4.838, 21.449], [8.463, 4.845, 21.439], [9.116, 6.452, 20.502], [5.886, 6.438, 20.509]]}, "run_times": ["r²SCAN+rVV10 relaxation of a strained layer in VASP, 2 runs (4 to 32 atoms): 126 to 1,567 s each on 16 vCPUs (AMD EPYC).", "r²SCAN and HSE06 levels of a strained layer in VASP, 2 runs (4 to 32 atoms): 204 to 2,514 s each on 16 vCPUs (AMD EPYC).", "r²SCAN levels of a strained layer, without and with spin–orbit coupling, in VASP, 2 runs (4 to 32 atoms): 68 to 612 s each on 16 vCPUs (AMD EPYC).", "r²SCAN relaxation of the superlattice in VASP (128 atoms): 1,937 s on 60 vCPUs (Intel Xeon)."]}